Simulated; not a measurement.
{"formula": "Ti2Ni2Zn", "space_group": "Immm", "property": "relaxed structure and formation energy", "method": {"name": "r²SCAN", "program": "dft", "known_error": "On alloys and other crystals with few anions or none in our tests, it missed measured formation enthalpies by 0.05 eV per atom and volumes by 1.5% on average. Its competing phases and elements may have used any of our builds. Put on one zero, their energies agreed within 0.13 meV per atom in nine of ten, but about one magnetic run in fifty ended in another state."}, "notes": ["A learned potential took the relaxation's first steps, and DFT finished it. No distortion of lower symmetry was looked for, except any that an order of spins or orbitals brings, so the crystal may be unstable against one.", "The hull is built from a list of measured and predicted phases of these elements, in the same method. Most of those were relaxed by a learned potential and then loosely by DFT, which in a few left the potential's cell as it was.", "In our tests the cohesive energies of 22 transition metals missed by 0.4 eV per atom on average, and a compound carries its elements' errors in proportion.", "The states at the Fermi level are averaged over about 0.1 eV.", "The formation energy is relative to ω-Ti (lower in r²SCAN than its usual form), ferromagnetic fcc Ni and hcp Zn."], "values": {"formation_energy_eV_per_atom": -0.326, "energy_above_hull_meV_per_atom": 64, "cohesive_energy_eV_per_atom": 4.36, "band_gap_eV": 0.0, "states_at_fermi_level_per_eV_per_atom": 1.02, "unenhanced_sommerfeld_coefficient_mJ_per_K2_per_mol_of_atoms": 2.39, "density_g_per_cm3": 6.76, "volume_Å3_per_atom": 13.68, "magnetic_order": "none", "dimensions_of_bonding": 3, "is_polar": false, "nearest_neighbours_Å": {"Ni–Ni": 2.28, "Ni–Zn": 2.4, "Ti–Ni": 2.46}, "neighbours": {"Ti": "6 Ni (2 at 2.46 and 4 at 2.69 Å), 5 Ti (1 at 2.78 and 4 at 3.25 Å) and 4 Zn (2 at 2.84 and 2 at 2.87 Å)", "Ni": "2 Ni at 2.28 and 2.66 Å, 2 Zn at 2.40 Å and 6 Ti (2 at 2.46 and 4 at 2.69 Å)", "Zn": "4 Ni at 2.40 Å and 8 Ti (4 at 2.84 and 4 at 2.87 Å)"}, "lowest_mixture_of_other_formulas": [{"formula": "TiNiZn", "space_group": "Cmcm", "share_of_atoms": 0.6, "formation_energy_eV_per_atom": -0.384, "structure_is_from": "Alexandria"}, {"formula": "TiNi", "space_group": "Cmcm", "share_of_atoms": 0.4, "formation_energy_eV_per_atom": -0.4, "structure_is_from": "the Materials Project"}], "energy_above_that_mixture_meV_per_atom": 64}, "structure": {"cell": {"a": 4.003, "b": 4.944, "c": 6.91}, "sites": [["Ti", "4i", 0, 0, 0.2986], ["Ni", "4g", 0, 0.2692, 0], ["Zn", "2b", 0, 0.5, 0.5]], "relaxed_in": "r²SCAN", "before_relaxation": {"source": "a calculated one from the Alexandria database", "space_group": "Immm", "cell": {"a": 4.034, "b": 5.009, "c": 6.955}, "sites": [["Ti", "4i", 0, 0, 0.2991], ["Ni", "4g", 0, 0.2701, 0], ["Zn", "2b", 0, 0.5, 0.5]]}}, "notes_on_the_results": {"notes": ["Another structure of this formula, one from Alexandria in space group P4/mbm, lies 59 meV per atom below the crystal. That structure has a formation energy of −0.385 eV per atom and 13.6 Å³ per atom, and is listed with 10 atoms in its primitive cell. On its own mesh of k-points, that structure's gap is zero in r²SCAN.", "No lower state came from starting with parallel or opposed spins. The first, coarse run had moments, which died in the relaxation."]}, "run_times": {"relaxation_and_ground_state": ["The learned potential PET-OMat, first guess at the structure, which DFT may not use (5 atoms): 9 s on 4 vCPUs (Intel Xeon).", "r²SCAN single point, 13 runs: from 10 s (5 atoms, 576 k-points, light settings) to 36 s (10 atoms, 288 k-points, spin-polarised, light settings) on 4 vCPUs (Intel Xeon), summing to 5.0 min.", "r²SCAN single point, 3 runs (10 atoms, 288 k-points, spin-polarised, light settings): 8 to 14 s each on 16 vCPUs, summing to 36 s.", "r²SCAN relaxation, 2 runs (5 atoms, 576 k-points, spin-polarised, 6 steps): 10 to 12 s each on 16 vCPUs (AMD EPYC).", "r²SCAN single point with band energies (5 atoms, 640 k-points, bands at 476 k-points): 27 s on 4 vCPUs (Intel Xeon).", "Together these used 38 vCPU-minutes."]}}